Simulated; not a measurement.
{"material": "amorphous SiO₂/largely crystalline HfO₂ with an oxide layer of 50% Ra and 50% Th", "family": "dipole layers between amorphous silica and largely crystalline hafnia", "design": {"dopant": "Ra", "codopant": "Th", "share": 50}, "added_cations_1e14_per_cm2": {"Ra": 3.63, "Th": 3.63}, "method": "Learned potentials made this structure. NEP89 quenched the two films, and PET-MAD relaxed them, and then, with every mass set to 25 u, melted the middle of the stack at 5000 K, held it at 3200 K for 4.5 ps, cooled it to 1400 K in 9 ps and then to 100 K, and relaxed it. r²SCAN at 500 eV (PAW, Γ point, dipole correction) then relaxed it for up to 12 steps, towards 0.12 eV/Å. Atoms tagged 0 stayed where the potentials put them, and those tagged 2 moved as one body. The undoped stacks' and crystalline oxides' values were calculated beforehand in the DFT code, with the same PAW files. A threshold shift is the vacuum step of a blank, which is the same stack with a layer of HfO₂, less this stack's.", "check_against_measurements": "This method missed its check: for six elements, differences between mean shifts were 0.32 V off, where 0.25 was allowed and predicting no change gives 0.44. That supports a large change's direction, and not its size. The other quantities are unchecked. No measured shift was compared for Ra. No measured shift was compared for Th.", "limits": "There is no silicon channel, gate metal or fixed charge, and the layer was put at the interface by hand. The potentials have no explicit long-range electrostatics. PET-MAD's energies favour large dipoles more than r²SCAN's do, so it probably exaggerates differences between layers. The slab's free faces can set its gap. The melt's height is fixed by an assumed volume for each oxide, which the added thickness mostly repeats.", "note": "This is one small glass. Its step scatters from glass to glass by 0.6 to 1.2 V, depending on the layer, so only the mean of many is a prediction. A state's shares are as the DFT code divides it among the atoms, and another division would give other shares.", "zero_of_the_shifts": "The blank only adds HfO₂ to HfO₂, which should shift nothing, yet its vacuum step lies 0.26 ± 0.05 V from that of the stack with no layer, for an unknown cause. So the zero of these shifts is unsure by about that much, and those from the blank were mostly more negative than the measured ones.", "threshold_shift_of_all_cells_V": {"mean": -0.759, "standard_error": 0.076, "cells": 128, "mean_from_the_stack_with_no_layer": -0.494}, "r2SCAN": {"vacuum_step_hafnia_less_silica_eV": -1.536, "slab_gap_eV": 3.269, "highest_filled_state_shares": {"Si": 0.01, "O": 0.92, "Hf": 0.01, "Th": 0.03, "Ra": 0.03}, "lowest_empty_state_shares": {"Si": 0.0, "O": 0.4, "Hf": 0.51, "Th": 0.01, "Ra": 0.09}, "threshold_shift_V": -0.008, "largest_force_left_eV_per_angstrom": 0.12, "dopants": {"Ra": {"effective_coordination_number": 5.99, "oxygen_bond_angstrom": 2.777, "share_of_its_oxygens_on_Si": 0.14, "share_of_its_oxygens_on_Hf": 0.76}, "Th": {"effective_coordination_number": 5.4, "oxygen_bond_angstrom": 2.307, "share_of_its_oxygens_on_Si": 0.4, "share_of_its_oxygens_on_Hf": 0.45}}, "Si_O_Si_bridges": 45, "oxygens_on_one_Si": 7, "O_O_bonds": 0}, "structure_from_the_learned_potentials": {"cell_angstrom": [10.5, 10.5, 30.0], "elements": "Si O Si Si Si O O O O Si O O Si O O O O O Si O O Si O O Si Si O Si O Si O O O O Si O O Si O Si O O O Si Si O Si Si Si O Si O O O Si O O O O O O O O Si O O O O O Si O O Hf O Hf O O O O O O Hf O O O Hf Hf O Hf O O Hf Hf Hf O O Hf O Hf O O Hf Hf Hf O Hf O O O Hf O O Hf Hf Hf O O O O O O Hf O O Hf O O O O O O O O O O Hf O O Hf Hf O O O O O O Th O Th Ra O Th O O O O O O O Ra Ra Th Ra O", "tags": "00001001110001000001110011011001110110111000011011000011100110111100100022121212221221212222211121112112212222112212212112211122222111111211111111111111111111111111", "positions_angstrom": [[8.664, 9.329, 6.334], [10.185, 8.838, 6.273], [7.684, 6.596, 6.187], [7.259, 2.282, 8.613], [8.935, 8.658, 11.264], [2.057, 10.131, 6.255], [5.978, 1.662, 7.819], [1.574, 3.804, 11.98], [3.746, 5.91, 12.426], [2.823, 2.392, 9.18], [9.453, 3.037, 5.34], [3.985, 9.291, 7.73], [4.941, 5.082, 6.36], [10.206, 0.07, 9.13], [10.035, 4.465, 7.589], [1.264, 8.725, 8.318], [8.048, 9.364, 7.854], [1.68, 3.224, 8.386], [7.469, 8.053, 8.653], [3.638, 9.538, 12.5], [3.769, 7.372, 9.955], [2.146, 10.003, 12.135], [6.226, 5.941, 5.844], [8.746, 0.332, 5.723], [5.307, 4.398, 9.286], [4.563, 6.597, 11.217], [8.416, 2.32, 7.497], [9.343, 0.933, 10.184], [4.158, 3.273, 9.462], [5.539, 1.998, 6.273], [4.389, 0.881, 6.003], [9.774, 4.744, 12.58], [10.284, 8.261, 10.454], [7.863, 1.403, 9.813], [3.386, 0.126, 7.044], [2.326, 1.932, 10.62], [0.436, 5.052, 10.017], [2.026, 5.938, 6.207], [9.062, 10.353, 11.406], [5.135, 9.373, 11.789], [6.775, 3.706, 9.187], [6.88, 1.986, 5.35], [7.811, 8.13, 5.586], [4.512, 8.522, 9.031], [0.859, 4.606, 8.503], [10.308, 2.106, 10.681], [1.1, 2.226, 11.705], [1.22, 8.806, 6.697], [0.585, 5.139, 11.633], [5.429, 5.409, 10.535], [9.922, 4.499, 5.96], [8.8, 5.603, 5.565], [1.813, 5.718, 7.808], [5.887, 7.891, 8.512], [10.186, 3.708, 13.814], [7.987, 0.963, 14.971], [6.103, 10.326, 12.653], [4.932, 5.23, 7.964], [3.539, 5.602, 5.742], [1.85, 9.847, 10.572], [1.793, 1.017, 12.739], [0.9, 5.006, 5.444], [4.932, 9.66, 10.193], [0.654, 9.335, 9.622], [7.774, 8.203, 10.236], [8.805, 8.326, 12.802], [4.967, 3.49, 6.049], [1.839, 7.519, 5.954], [8.988, 3.804, 14.92], [8.409, 1.913, 5.926], [7.998, 6.759, 7.801], [3.024, 1.074, 8.288], [6.151, 5.197, 23.134], [7.263, 3.447, 22.844], [9.995, 0.045, 20.478], [9.984, 10.445, 22.646], [3.244, 8.25, 19.857], [7.594, 1.698, 24.658], [5.477, 7.772, 11.94], [4.785, 1.695, 24.61], [9.983, 3.44, 22.642], [3.487, 10.444, 24.233], [3.203, 2.546, 15.698], [2.015, 10.444, 22.841], [7.264, 10.449, 22.844], [10.181, 6.748, 20.353], [0.899, 1.694, 23.123], [6.116, 5.228, 20.955], [0.901, 8.694, 23.126], [2.343, 8.695, 24.656], [2.342, 1.697, 24.649], [8.739, 3.444, 24.231], [0.901, 5.193, 23.124], [4.788, 3.693, 20.416], [5.825, 1.835, 20.978], [3.01, 0.489, 17.442], [6.152, 8.699, 23.132], [0.136, 10.382, 18.625], [10.178, 3.387, 20.684], [10.296, 2.263, 13.078], [4.735, 10.447, 22.65], [4.499, 6.983, 20.525], [7.797, 3.393, 16.459], [8.738, 10.447, 24.233], [7.596, 5.196, 24.66], [2.538, 0.521, 15.547], [10.037, 1.695, 24.602], [4.785, 5.196, 24.609], [2.013, 6.944, 22.842], [6.149, 1.698, 23.133], [5.879, 8.64, 20.939], [4.74, 0.478, 15.406], [3.488, 6.944, 24.234], [3.485, 3.444, 24.233], [7.165, 1.685, 19.512], [9.982, 6.943, 22.642], [4.785, 8.694, 24.606], [3.574, 5.22, 20.222], [2.342, 5.194, 24.655], [0.332, 8.691, 20.886], [8.147, 10.242, 19.616], [8.741, 6.945, 24.234], [7.595, 8.701, 24.659], [9.002, 4.741, 19.846], [4.611, 1.78, 17.215], [5.261, 2.705, 13.336], [4.734, 6.945, 22.649], [10.037, 5.193, 24.599], [4.734, 3.445, 22.65], [2.014, 3.446, 22.837], [10.037, 8.69, 24.602], [0.846, 1.656, 20.912], [8.818, 1.905, 20.661], [8.265, 7.25, 19.764], [8.504, 2.171, 17.835], [6.935, 8.622, 19.18], [0.743, 5.099, 21.041], [7.263, 6.948, 22.849], [6.076, 1.156, 14.198], [7.245, 5.458, 19.15], [0.447, 6.518, 18.643], [5.913, 0.608, 18.33], [3.895, 2.709, 18.881], [7.566, 8.796, 17.312], [1.107, 9.15, 13.02], [6.413, 3.552, 18.987], [3.477, 3.898, 13.773], [2.7, 9.074, 15.307], [8.97, 10.456, 17.063], [1.59, 4.57, 17.032], [1.136, 6.467, 12.267], [9.831, 10.491, 13.781], [7.735, 5.205, 17.195], [1.088, 4.06, 14.516], [3.402, 5.493, 15.194], [9.643, 9.102, 15.464], [0.55, 0.794, 15.594], [5.776, 6.912, 18.87], [6.036, 2.72, 16.028], [8.774, 6.801, 14.953], [3.465, 0.248, 20.324], [2.305, 7.249, 14.067], [1.783, 8.417, 17.716], [0.85, 6.729, 15.587]]}, "structure_after_r2SCAN": {"cell_angstrom": [10.5, 10.5, 30.0], "elements": "Si O Si Si Si O O O O Si O O Si O O O O O Si O O Si O O Si Si O Si O Si O O O O Si O O Si O Si O O O Si Si O Si Si Si O Si O O O Si O O O O O O O O Si O O O O O Si O O Hf O Hf O O O O O O Hf O O O Hf Hf O Hf O O Hf Hf Hf O O Hf O Hf O O Hf Hf Hf O Hf O O O Hf O O Hf Hf Hf O O O O O O Hf O O Hf O O O O O O O O O O Hf O O Hf Hf O O O O O O Th O Th Ra O Th O O O O O O O Ra Ra Th Ra O", "tags": "00001001110001000001110011011001110110111000011011000011100110111100100022121212221221212222211121112112212222112212212112211122222111111211111111111111111111111111", "positions_angstrom": [[8.664, 9.329, 6.334], [10.185, 8.838, 6.273], [7.684, 6.596, 6.187], [7.259, 2.282, 8.613], [8.915, 8.598, 11.253], [2.057, 10.131, 6.255], [5.978, 1.662, 7.819], [1.483, 3.793, 11.981], [3.594, 5.878, 12.369], [2.81, 2.385, 9.188], [9.453, 3.037, 5.34], [3.985, 9.291, 7.73], [4.941, 5.082, 6.36], [10.159, 0.046, 9.092], [10.035, 4.465, 7.589], [1.264, 8.725, 8.318], [8.048, 9.364, 7.854], [1.68, 3.224, 8.386], [7.469, 8.053, 8.653], [3.519, 9.458, 12.496], [3.731, 7.359, 9.91], [2.052, 10.022, 12.162], [6.226, 5.941, 5.844], [8.746, 0.332, 5.723], [5.294, 4.39, 9.288], [4.458, 6.562, 11.2], [8.416, 2.32, 7.497], [9.311, 0.891, 10.172], [4.157, 3.251, 9.444], [5.539, 1.998, 6.273], [4.389, 0.881, 6.003], [9.656, 4.662, 12.533], [10.253, 8.226, 10.413], [7.838, 1.396, 9.812], [3.386, 0.126, 7.044], [2.293, 1.952, 10.626], [0.383, 5.023, 10.001], [2.026, 5.938, 6.207], [9.011, 10.295, 11.365], [5.031, 9.325, 11.809], [6.769, 3.71, 9.175], [6.88, 1.986, 5.35], [7.811, 8.13, 5.586], [4.512, 8.522, 9.031], [0.859, 4.606, 8.503], [10.282, 2.051, 10.678], [1.054, 2.206, 11.714], [1.22, 8.806, 6.697], [0.47, 5.1, 11.623], [5.374, 5.393, 10.543], [9.922, 4.499, 5.96], [8.8, 5.603, 5.565], [1.813, 5.718, 7.808], [5.887, 7.891, 8.512], [10.048, 3.652, 13.799], [7.745, 1.045, 15.056], [5.981, 10.27, 12.699], [4.932, 5.23, 7.964], [3.539, 5.602, 5.742], [1.76, 9.892, 10.591], [1.825, 1.059, 12.762], [0.9, 5.006, 5.444], [4.886, 9.647, 10.213], [0.614, 9.326, 9.612], [7.748, 8.148, 10.234], [8.748, 8.264, 12.782], [4.967, 3.49, 6.049], [1.839, 7.519, 5.954], [8.808, 3.745, 14.853], [8.409, 1.913, 5.926], [7.998, 6.759, 7.801], [3.024, 1.074, 8.288], [5.708, 5.064, 23.115], [6.819, 3.314, 22.825], [9.591, -0.088, 20.465], [9.541, 10.312, 22.627], [2.844, 8.074, 19.83], [7.15, 1.565, 24.639], [5.369, 7.729, 11.934], [4.341, 1.562, 24.591], [9.54, 3.307, 22.623], [3.043, 10.312, 24.214], [2.962, 2.504, 15.736], [1.571, 10.311, 22.822], [6.821, 10.317, 22.825], [9.739, 6.598, 20.306], [0.456, 1.562, 23.104], [5.698, 5.098, 20.935], [0.458, 8.562, 23.107], [1.899, 8.563, 24.636], [1.898, 1.564, 24.63], [8.295, 3.312, 24.212], [0.458, 5.06, 23.105], [4.38, 3.563, 20.4], [5.4, 1.694, 20.975], [2.715, 0.404, 17.397], [5.708, 8.566, 23.113], [-0.233, 10.325, 18.632], [9.756, 3.259, 20.658], [10.22, 2.192, 13.072], [4.292, 10.315, 22.631], [4.112, 6.837, 20.484], [7.581, 3.161, 16.332], [8.295, 10.314, 24.214], [7.152, 5.063, 24.641], [2.265, 0.482, 15.501], [9.593, 1.563, 24.583], [4.342, 5.063, 24.59], [1.57, 6.812, 22.823], [5.705, 1.565, 23.114], [5.473, 8.488, 20.918], [4.46, 0.409, 15.364], [3.044, 6.811, 24.215], [3.041, 3.312, 24.214], [6.76, 1.552, 19.527], [9.538, 6.811, 22.623], [4.342, 8.562, 24.586], [3.174, 5.086, 20.151], [1.898, 5.062, 24.636], [-0.11, 8.555, 20.885], [7.762, 10.091, 19.6], [8.298, 6.812, 24.215], [7.152, 8.568, 24.64], [8.539, 4.64, 19.918], [4.291, 1.702, 17.217], [5.03, 2.629, 13.325], [4.29, 6.812, 22.63], [9.593, 5.06, 24.58], [4.29, 3.312, 22.631], [1.57, 3.314, 22.818], [9.594, 8.557, 24.583], [0.433, 1.539, 20.916], [8.398, 1.768, 20.681], [7.846, 7.123, 19.668], [8.132, 2.035, 17.854], [6.502, 8.499, 19.12], [0.312, 4.957, 21.04], [6.82, 6.816, 22.83], [5.821, 1.116, 14.222], [6.845, 5.308, 19.062], [0.039, 6.396, 18.634], [5.547, 0.449, 18.336], [3.494, 2.608, 18.848], [7.185, 8.655, 17.277], [0.948, 9.223, 13.011], [5.983, 3.403, 19.005], [3.276, 3.879, 13.796], [2.437, 9.04, 15.303], [8.599, 10.326, 17.077], [1.558, 4.611, 17.111], [0.967, 6.456, 12.235], [9.587, 10.428, 13.793], [7.422, 4.944, 17.165], [0.926, 4.026, 14.53], [3.268, 5.508, 15.17], [9.238, 9.064, 15.432], [0.273, 0.689, 15.58], [5.374, 6.768, 18.809], [5.748, 2.632, 16.019], [8.463, 6.679, 14.99], [3.05, 0.099, 20.264], [2.072, 7.219, 14.072], [1.378, 8.368, 17.668], [0.626, 6.721, 15.544]]}, "run_times": ["melt and quench of 2 cells with the learned potential PET-MAD, 64 runs (164 atoms): 2,146 to 8,077 s each on 4 vCPUs (AMD EPYC, Intel Xeon).", "r²SCAN relaxation, 128 runs (164 atoms): 296 to 2,464 s each on 16 vCPUs (AMD EPYC, Intel Xeon).", "HSE06 single point, 4 runs (164 atoms): 992 to 1,272 s each on 16 vCPUs (Intel Xeon)."]}